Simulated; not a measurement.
{"material": "ZrO2 with Gd on 6.25% of the cation sites and Nb on 6.25% of the cation sites, stress-free", "wanted": "its permittivity, stiffness and piezoelectric constants", "series": ["Fluorite oxides with 2 Gd on cation sites and 2 Nb on cation sites, in a cell of 32 formula units, stress-free: the host changes", "ZrO2 with 2 X on cation sites and 2 Nb on cation sites, in a cell of 32 formula units, stress-free: the element X changes", "ZrO2 with n Gd on cation sites and n Nb on cation sites, in a cell of 32 formula units, stress-free: the number n changes"], "method": "Plane-wave PAW DFT in our DFT code, at 0 K, in a neutral periodic cell of 32 formula units, Zr28Gd2Nb2O64, with a smooth cutoff centred at 570 eV (510 in HSE06). Structures were searched with the learned potential PET-MAD, and relaxed on the forces of r²SCAN+rVV10. The cations are in one fixed quasi-random arrangement. The search for the tetragonal phase leans against forms in which Hf and Zr lose their eighth bond, so such a form can lie lower. The cell's edges are relaxed and its angles held, but for the monoclinic one. The 4f shell of Gd is held in the core. Values in r²SCAN, PBEsol, LDA and HSE06 are each relaxed again in that functional, on its own lattice. Gaps are between the last filled and the first empty level on four k-points that include Γ, after a search for lower electronic states. Optical permittivities and Born charges are by perturbation theory, on k-points that our DFT code refines. The ions' harmonic response, the stiffness and the Berry phases are by finite differences on the k-point (¼, ¼, ¼), and in HSE06 on those four points.", "definitions": "Permittivities are relative and at fixed strain, stiffnesses are at fixed field, and piezoelectric constants are the proper ones. All are those of one domain, with no part from moving walls, hopping defects or a change of phase. Axes 1, 2 and 3 are x, y and z, which lie along or near each cell's a, b and c. In the polar phase a is the long axis, and c points along the polarisation as counted from the fluorite structure. The tetragonal phase has a cell like the fluorite's, and its fourfold axis is that of its largest shift, which is usually a. d33f is along c, with the plane across it clamped. A mean is a third of the trace. The effective polar frequency is that at which one vibration with all the Born charges' strength would give the ions' part of the permittivity. The shifts are means along axis 3, for a field or a strain along it, and linearity is tested only there. Coordinations are Hoppe's effective ones.", "known_errors": ["Mean errors of r²SCAN+rVV10 against measurements at room temperature, with marks that were set beforehand: monoclinic and polar fluorites' static permittivity, 17% on 4 values (mark 25%); bulk yttria-stabilised zirconia's static permittivity, 21% on 4 values (mark 20%) and 44% on 1 change with doping, which misses; doped tetragonal and cubic films' static permittivity, 41% on 6 values (mark 25%), which misses; yttria-stabilised zirconia's optical permittivity, 9% on 1 value (mark 10%).", "For HfO2 and its alloys alone, the sizes were off by these amounts: static permittivity −31 to +145% (8 values).", "For ZrO2 and its alloys alone, the sizes were off by these amounts: static permittivity −11 to +27% (6 values); optical permittivity +9% (1 value).", "Laboratories differ by up to about half on these permittivities. Stiffnesses, piezoelectric constants, strained films and uncompensated vacancies weren't checked against measurements.", "Against denser k-meshes, in one or two doped cells, the semilocal permittivities, stiffnesses and e33 moved by 0.2% at most, and the shears' e by under 2%, but the one k-point splits tetragonal HfO2's two equal principal values by up to 6%.", "In 16 polar cells VASP, along our DFT code's patterns of shifts, differed on average by 2.9% in the ions' part of ε33, 3.7% in e33 and 0.6% in C33.", "In 3 doped hafnias, the standard deviation between two or three quasi-random arrangements was 0 to 2% in the monoclinic phase's mean static permittivity, 1 to 5% in the polar one's, 18 to 39% in the tetragonal one's and 7 to 43% in e33.", "In 5 doped zirconias, the standard deviation between two or three quasi-random arrangements was 0 to 1% in the monoclinic phase's mean static permittivity, 1 to 10% in the polar one's, 2 to 7% in the tetragonal one's and 3 to 32% in e33."], "phases": {"polar orthorhombic (Pca2₁)": {"mean_static_permittivity": {"r²SCAN+rVV10": 26.3, "r²SCAN": 27.4, "PBEsol": 27.7, "LDA": 25.6, "HSE06": 26.4}, "static_permittivity_11_22_33": {"r²SCAN+rVV10": [22.2, 28.5, 28.4], "r²SCAN": [22.7, 29.8, 29.6], "PBEsol": [23.5, 30.6, 28.9], "LDA": [22.1, 28.1, 26.7], "HSE06": [21.8, 28.8, 28.6]}, "mean_optical_permittivity": {"r²SCAN+rVV10": 5.11, "r²SCAN": 5.08, "PBEsol": 5.58, "LDA": 5.56, "HSE06": 4.72}, "e33_C_per_m2": {"r²SCAN+rVV10": -1.82, "r²SCAN": -1.66, "PBEsol": -1.68, "LDA": -1.88, "HSE06": -1.56}, "e31_C_per_m2": {"r²SCAN+rVV10": -1.93, "r²SCAN": -2.28, "PBEsol": -1.77, "LDA": -1.33, "HSE06": -2.39}, "e32_C_per_m2": {"r²SCAN+rVV10": -2.02, "r²SCAN": -2.04, "PBEsol": -1.87, "LDA": -1.76, "HSE06": -1.95}, "e15_C_per_m2": {"r²SCAN+rVV10": -0.27, "r²SCAN": -0.34, "PBEsol": -0.27, "LDA": -0.18, "HSE06": -0.37}, "e24_C_per_m2": {"r²SCAN+rVV10": 0.8, "r²SCAN": 0.81, "PBEsol": 0.85, "LDA": 0.84, "HSE06": 0.72}, "d33_pm_per_V": {"r²SCAN+rVV10": -3.1, "r²SCAN": -2.2, "PBEsol": -2.8, "LDA": -3.9, "HSE06": -1.9}, "d31_pm_per_V": {"r²SCAN+rVV10": -3.3, "r²SCAN": -5.2, "PBEsol": -3.0, "LDA": -0.9, "HSE06": -6.0}, "d32_pm_per_V": {"r²SCAN+rVV10": -3.2, "r²SCAN": -3.0, "PBEsol": -3.0, "LDA": -2.9, "HSE06": -2.5}, "d15_pm_per_V": {"r²SCAN+rVV10": -3.2, "r²SCAN": -4.3, "PBEsol": -3.4, "LDA": -2.0, "HSE06": -4.8}, "d24_pm_per_V": {"r²SCAN+rVV10": 9.6, "r²SCAN": 10.0, "PBEsol": 10.9, "LDA": 10.1, "HSE06": 8.5}, "d33f_pm_per_V": {"r²SCAN+rVV10": -5.12, "r²SCAN": -4.58, "PBEsol": -4.82, "LDA": -5.28, "HSE06": -4.13}, "C11_C22_C33_GPa": {"r²SCAN+rVV10": [354, 375, 360], "r²SCAN": [326, 373, 365], "PBEsol": [345, 365, 351], "LDA": [387, 384, 360], "HSE06": [318, 388, 382]}, "C23_C13_C12_GPa": {"r²SCAN+rVV10": [122, 105, 138], "r²SCAN": [122, 95, 124], "PBEsol": [122, 107, 138], "LDA": [131, 126, 161], "HSE06": [126, 92, 121]}, "C44_C55_C66_GPa": {"r²SCAN+rVV10": [84, 84, 120], "r²SCAN": [82, 77, 114], "PBEsol": [78, 79, 115], "LDA": [83, 89, 125], "HSE06": [85, 75, 114]}, "Hill_bulk_and_shear_moduli_GPa": {"r²SCAN+rVV10": [202, 104], "r²SCAN": [193, 101], "PBEsol": [199, 99], "LDA": [218, 105], "HSE06": [194, 102]}, "gap_eV": {"r²SCAN+rVV10": 3.58, "r²SCAN": 3.59, "PBEsol": 3.15, "LDA": 3.17, "HSE06": 4.78}, "lattice_constants_A": {"r²SCAN+rVV10": [5.281, 5.075, 5.097], "r²SCAN": [5.298, 5.087, 5.112], "PBEsol": [5.266, 5.065, 5.085], "LDA": [5.221, 5.03, 5.044], "HSE06": [5.282, 5.073, 5.099]}, "what_explains_them_in_r²SCAN+rVV10": {"volume_per_cation_site_A3": 34.15, "density_g_per_cm3": 6.197, "by_element": {"Gd": {"coordination": 6.8, "bond_A": 2.292, "bader_charge_e": 2.21, "mean_born_charge_e": 4.09, "shift_against_O_pm_per_MV_per_cm": 1.08, "shift_against_O_pm_per_percent_of_strain": -2.02}, "Zr": {"coordination": 6.7, "bond_A": 2.146, "bader_charge_e": 2.69, "mean_born_charge_e": 5.4, "shift_against_O_pm_per_MV_per_cm": 0.96, "shift_against_O_pm_per_percent_of_strain": -1.27}, "Nb": {"coordination": 6.4, "bond_A": 2.042, "bader_charge_e": 2.88, "mean_born_charge_e": 6.27, "shift_against_O_pm_per_MV_per_cm": 0.94, "shift_against_O_pm_per_percent_of_strain": -1.25}, "O": {"coordination": 3.3, "bond_A": 2.142, "bader_charge_e": -1.34, "mean_born_charge_e": -2.68}}, "largest_shear_stress_that_the_held_shape_leaves_GPa": 0.5, "anions'_mean_polar_shift_A": 0.286, "effective_polar_frequency_per_cm": 297, "ions'_part_of_the_permittivity_33": {"linear": 23.3, "between fields of ±1 MV/cm": 23.3}, "with_the_ions_clamped": {"e33_C_per_m2": 0.66, "C33_GPa": 419}, "ions'_part_of_e33_C_per_m2": {"linear": -2.48, "between strains of ±0.5%": -2.48}}}, "tetragonal (P4₂/nmc)": {"mean_static_permittivity": {"r²SCAN+rVV10": 43.9, "r²SCAN": 48.5, "PBEsol": 46.9, "LDA": 38.4, "HSE06": 46.4}, "static_permittivity's_principal_values": {"r²SCAN+rVV10": [20.7, 51.6, 59.5], "r²SCAN": [20.1, 59.5, 65.9], "PBEsol": [22.6, 52.5, 65.4], "LDA": [25.1, 36.3, 54.0], "HSE06": [20.6, 55.4, 63.1]}, "mean_optical_permittivity": {"r²SCAN+rVV10": 5.12, "r²SCAN": 5.09, "PBEsol": 5.6, "LDA": 5.62, "HSE06": 4.74}, "Hill_bulk_and_shear_moduli_GPa": {"r²SCAN+rVV10": [188, 65]}, "gap_eV": {"r²SCAN+rVV10": 3.74, "r²SCAN": 3.77, "PBEsol": 3.31, "LDA": 3.27, "HSE06": 4.99}, "lattice_constants_A": {"r²SCAN+rVV10": [5.207, 5.111, 5.094], "r²SCAN": [5.237, 5.119, 5.106], "PBEsol": [5.181, 5.101, 5.081], "LDA": [5.106, 5.071, 5.041], "HSE06": [5.217, 5.103, 5.09]}, "share_of_Hf_and_Zr_with_eight_bonds_of_those_that_vacancies_allow": {"r²SCAN+rVV10": 1.0, "r²SCAN": 1.0, "PBEsol": 1.0, "LDA": 1.0, "HSE06": 1.0}, "what_explains_them_in_r²SCAN+rVV10": {"volume_per_cation_site_A3": 33.89, "density_g_per_cm3": 6.245, "by_element": {"Gd": {"coordination": 7.8, "bond_A": 2.338, "bader_charge_e": 2.22, "mean_born_charge_e": 4.1, "shift_against_O_pm_per_MV_per_cm": 1.86}, "Zr": {"coordination": 6.7, "bond_A": 2.154, "bader_charge_e": 2.7, "mean_born_charge_e": 5.46, "shift_against_O_pm_per_MV_per_cm": 2.12}, "Nb": {"coordination": 4.3, "bond_A": 1.923, "bader_charge_e": 2.84, "mean_born_charge_e": 6.09, "shift_against_O_pm_per_MV_per_cm": 3.05}, "O": {"coordination": 3.2, "bond_A": 2.146, "bader_charge_e": -1.34, "mean_born_charge_e": -2.71}}, "anions'_mean_tetragonal_shift_along_a_b_c_A": [0.25, 0.1, 0.03], "effective_polar_frequency_per_cm": 220, "ions'_part_of_the_permittivity_33": {"linear": 54.2, "between fields of ±1 MV/cm": 54.3}}}, "monoclinic (P2₁/c)": {"mean_static_permittivity": {"r²SCAN+rVV10": 20.9, "r²SCAN": 21.2, "PBEsol": 21.7, "LDA": 20.4, "HSE06": 20.4}, "static_permittivity's_principal_values": {"r²SCAN+rVV10": [16.6, 22.2, 23.8], "r²SCAN": [17.1, 22.4, 24.2], "PBEsol": [17.4, 22.8, 24.8], "LDA": [16.4, 21.4, 23.3], "HSE06": [16.8, 21.3, 23.2]}, "mean_optical_permittivity": {"r²SCAN+rVV10": 4.96, "r²SCAN": 4.91, "PBEsol": 5.37, "LDA": 5.37, "HSE06": 4.56}, "Hill_bulk_and_shear_moduli_GPa": {"r²SCAN+rVV10": [157, 89]}, "gap_eV": {"r²SCAN+rVV10": 3.54, "r²SCAN": 3.49, "PBEsol": 3.07, "LDA": 3.12, "HSE06": 4.65}, "lattice_constants_A": {"r²SCAN+rVV10": [5.292, 5.135, 5.247], "r²SCAN": [5.342, 5.164, 5.238], "PBEsol": [5.304, 5.138, 5.223], "LDA": [5.242, 5.093, 5.196], "HSE06": [5.34, 5.161, 5.207]}, "what_explains_them_in_r²SCAN+rVV10": {"angles_deg": [90.0, 90.0, 99.0], "volume_per_cation_site_A3": 35.21, "density_g_per_cm3": 6.01, "by_element": {"Gd": {"coordination": 6.8, "bond_A": 2.282, "bader_charge_e": 2.19, "mean_born_charge_e": 4.04, "shift_against_O_pm_per_MV_per_cm": 0.5}, "Zr": {"coordination": 6.7, "bond_A": 2.143, "bader_charge_e": 2.68, "mean_born_charge_e": 5.33, "shift_against_O_pm_per_MV_per_cm": 0.6}, "Nb": {"coordination": 6.4, "bond_A": 2.044, "bader_charge_e": 2.87, "mean_born_charge_e": 6.31, "shift_against_O_pm_per_MV_per_cm": 0.73}, "O": {"coordination": 3.4, "bond_A": 2.141, "bader_charge_e": -1.33, "mean_born_charge_e": -2.65}}, "largest_shear_stress_that_the_held_shape_leaves_GPa": 0.7, "effective_polar_frequency_per_cm": 338, "ions'_part_of_the_permittivity_33": {"linear": 17.1, "between fields of ±1 MV/cm": 17.1}}}}, "changes": {"from": "ZrO2, stress-free", "the polar phase's mean static permittivity": {"r²SCAN+rVV10": 1.3, "r²SCAN": 1.6, "PBEsol": 1.3, "LDA": 1.1, "HSE06": 1.6, "methods_agree_on_the_sign": "yes"}, "the polar phase's e33, in C/m²": {"r²SCAN+rVV10": -0.16, "r²SCAN": -0.18, "PBEsol": -0.12, "LDA": -0.1, "HSE06": -0.15, "methods_agree_on_the_sign": "yes"}, "the polar phase's d33 with its plane clamped, in pm/V": {"r²SCAN+rVV10": -0.69, "r²SCAN": -0.68, "PBEsol": -0.53, "LDA": -0.52, "HSE06": -0.57, "methods_agree_on_the_sign": "yes"}, "the tetragonal phase's mean static permittivity": {"r²SCAN+rVV10": -4.8, "r²SCAN": -8.3, "PBEsol": -4.6, "LDA": -1.8, "HSE06": -5.9, "methods_agree_on_the_sign": "yes"}, "the monoclinic phase's mean static permittivity": {"r²SCAN+rVV10": 1.1, "r²SCAN": 1.1, "PBEsol": 1.1, "LDA": 0.9, "HSE06": 1.2, "methods_agree_on_the_sign": "yes"}}, "r²SCAN+rVV10_structure_of_the_polar_phase": {"cell_A": [[10.562, 0.0, 0.0], [0.0, 10.151, 0.0], [0.0, 0.0, 10.194]], "fractional_positions": {"Gd": "0.9887 0.9933 0.9987; 0.4885 0.4961 0.4998", "Zr": "0.9838 0.9916 0.4995; 0.0148 0.7566 0.7477; 0.0136 0.7580 0.2507; 0.9857 0.4916 0.9995; 0.9843 0.4916 0.5006; 0.0161 0.2582 0.7467; 0.0174 0.2599 0.2509; 0.7648 0.9910 0.7514; 0.7652 0.9906 0.2505; 0.7364 0.7597 0.0034; 0.7338 0.7614 0.5030; 0.7655 0.4918 0.2478; 0.7320 0.2576 0.0018; 0.7364 0.2558 0.4977; 0.4839 0.9911 0.9992; 0.4856 0.9927 0.5030; 0.5128 0.7592 0.7492; 0.5155 0.7608 0.2490; 0.4851 0.4921 0.0005; 0.5138 0.2581 0.7506; 0.2640 0.9895 0.7499; 0.2628 0.9911 0.2476; 0.2347 0.7549 0.9976; 0.2330 0.7592 0.4981; 0.2651 0.4890 0.7508; 0.2659 0.4922 0.2502; 0.2338 0.2585 0.0018; 0.2359 0.2586 0.5006", "Nb": "0.7663 0.4904 0.7517; 0.5148 0.2577 0.2511", "O": "0.8620 0.8473 0.8686; 0.8824 0.8568 0.6235; 0.8657 0.8573 0.3758; 0.8751 0.8479 0.1295; 0.9303 0.5822 0.8122; 0.8113 0.5874 0.5796; 0.9301 0.5912 0.3223; 0.8154 0.5876 0.0683; 0.8576 0.3601 0.8704; 0.8851 0.3572 0.6245; 0.8640 0.3584 0.3744; 0.8852 0.3572 0.1229; 0.9264 0.0949 0.8061; 0.8136 0.0893 0.5652; 0.9310 0.0929 0.3203; 0.8071 0.0945 0.0755; 0.6159 0.8857 0.8754; 0.6329 0.9043 0.6253; 0.6160 0.8945 0.3753; 0.6320 0.8962 0.1242; 0.6871 0.6443 0.8166; 0.5694 0.6780 0.5749; 0.6792 0.6537 0.3270; 0.5689 0.6596 0.0691; 0.6168 0.3965 0.8719; 0.6471 0.3912 0.6313; 0.6151 0.3810 0.3638; 0.6319 0.3920 0.1240; 0.6762 0.1541 0.8286; 0.5647 0.1649 0.5685; 0.6769 0.1588 0.3160; 0.5586 0.1637 0.0785; 0.3659 0.8561 0.8748; 0.3839 0.8585 0.6256; 0.3656 0.8631 0.3742; 0.3865 0.8558 0.1230; 0.4342 0.5907 0.8195; 0.3079 0.5968 0.5772; 0.4273 0.5963 0.3068; 0.3154 0.5855 0.0646; 0.3672 0.3565 0.8778; 0.3777 0.3490 0.6293; 0.3668 0.3483 0.3671; 0.3895 0.3520 0.1280; 0.4319 0.0899 0.8193; 0.3164 0.0884 0.5667; 0.4378 0.1003 0.3144; 0.3146 0.0870 0.0672; 0.1226 0.8844 0.8664; 0.1325 0.8934 0.6217; 0.1130 0.8949 0.3729; 0.1409 0.8845 0.1282; 0.1771 0.6510 0.8226; 0.0606 0.6623 0.5666; 0.1805 0.6585 0.3211; 0.0624 0.6603 0.0679; 0.1136 0.3891 0.8753; 0.1328 0.3953 0.6244; 0.1168 0.3943 0.3761; 0.1360 0.4011 0.1246; 0.1797 0.1548 0.8242; 0.0673 0.1605 0.5688; 0.1840 0.1575 0.3215; 0.0720 0.1722 0.0788"}}, "run_times": ["one phase's search with PET-MAD, and its r²SCAN+rVV10 relaxations in our DFT code, 6 runs (96 atoms): 164 to 346 s each on 8 vCPUs (AMD EPYC).", "r²SCAN+rVV10 relaxations and responses to fields and strains, for 3 phases, in our DFT code (96 atoms): 2,886 s on 16 vCPUs (AMD EPYC).", "the phases relaxed again in r²SCAN, in our DFT code, with steps from PET-MAD (96 atoms): 235 s on 8 vCPUs (AMD EPYC).", "r²SCAN relaxations and responses to fields and strains, for 3 phases, in our DFT code (96 atoms): 1,098 s on 16 vCPUs (AMD EPYC).", "the phases relaxed again in PBEsol, in our DFT code, with steps from PET-MAD (96 atoms): 155 s on 8 vCPUs (AMD EPYC).", "PBEsol relaxations and responses to fields and strains, for 3 phases, in our DFT code (96 atoms): 1,128 s on 16 vCPUs (AMD EPYC).", "the phases relaxed again in LDA, in our DFT code, with steps from PET-MAD (96 atoms): 196 s on 8 vCPUs (AMD EPYC).", "LDA relaxations and responses to fields and strains, for 3 phases, in our DFT code (96 atoms): 890 s on 16 vCPUs (AMD EPYC).", "HSE06 relaxations and responses to fields and strains, for 3 phases, in our DFT code (96 atoms): 411 s on one H200."]}